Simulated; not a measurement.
{"formula": "Cs2LiAsO4", "space_group": "Cmc2_1", "property": "Pockels effect", "method": {"name": "r²SCAN perturbation theory for χ⁽²⁾, the Raman tensors, the Born charges and the vibrations at Γ, in a clamped cell at 0 K and at low optical frequency", "program": "The DFT code, with our own scripts for combining those by Veithen, Gonze and Ghosez's formula", "known_error": "In our tests on ten bulk crystals with gaps over 1.5 eV in r²SCAN, a main entry was typically 16% from the measured one and 0.6 to 1.3 times it, but three or four times off against films of AlN and GaN, and other entries were rougher."}, "notes": ["r is in Voigt's notation, with x, y and z along a, b and c. Symmetry gives the entries that aren't listed, and all change sign in the inverted crystal.", "Each largest value is over all polarisations of the light and directions of the field. The field's sense, which isn't given, is the one that makes r positive, and its parts' signs follow that.", "A field E changes the refractive index n by −n³rE/2.", "A direction in square brackets is a lattice vector's.", "The remaining notes are on the crystal's structure and ground state.", "The gap in r²SCAN is typically 20 to 30% too narrow, by our tests."], "values": {"largest_r_pm_per_V": 2.47, "largest_n3r_pm_per_V": 11.3, "largest_n3r_over_the_permittivity_along_the_field_pm_per_V": 1.48, "of_the_largest_r": {"light_polarised": "along c", "field": "along c", "electrons_part_pm_per_V": 0.83, "ions_part_pm_per_V": 1.64, "clamped_permittivity_along_the_field": 7.77, "vibrations_that_give_most": [{"frequency_cm-1": 91, "part_pm_per_V": 0.92, "kinetic_energy": "38% on Cs, 33% on As and 28% on O"}, {"frequency_cm-1": 45, "part_pm_per_V": 0.42, "kinetic_energy": "90% on Cs"}, {"frequency_cm-1": 789, "part_pm_per_V": -0.4, "kinetic_energy": "86% on O and 14% on As"}]}, "of_the_largest_n3r_over_the_permittivity": {"light_polarised": "along [101]", "field": "at θ = 73° from z and φ = 180° from x", "refractive_index": 1.659, "r_pm_per_V": 2.3, "electrons_part_pm_per_V": 0.8, "ions_part_pm_per_V": 1.5, "clamped_permittivity_along_the_field": 7.11, "vibrations_that_give_most": [{"frequency_cm-1": 94, "part_pm_per_V": 0.87, "kinetic_energy": "36% on O, 32% on Cs and 29% on As"}, {"frequency_cm-1": 376, "part_pm_per_V": 0.59, "kinetic_energy": "76% on O and 20% on As"}]}, "r_pm_per_V": {"r33": 2.47, "r13": -2.41, "r51": -2.28, "r42": 0.58, "r23": 0.32}, "electrons_parts_pm_per_V": {"r33": 0.83, "r13": -0.78, "r51": -0.79, "r42": 0.26, "r23": 0.26}, "ions_parts_pm_per_V": {"r33": 1.64, "r13": -1.63, "r51": -1.49, "r42": 0.32, "r23": 0.06}, "refractive_indices_for_light_polarised": {"along a": 1.664, "along b": 1.656, "along c": 1.657}}, "structure": {"cell": {"a": 5.979, "b": 12.261, "c": 8.201}, "sites": [["Cs", "4a", 0, 0.0664, 0], ["Cs", "4a", 0, 0.3953, 0.1466], ["Li", "4a", 0, 0.2067, 0.4165], ["As", "4a", 0, 0.3017, 0.7023], ["O", "4a", 0, 0.1658, 0.6586], ["O", "4a", 0, 0.3619, 0.5152], ["O", "8b", 0.2321, 0.3383, 0.8073]], "relaxed_in": "r²SCAN", "starting_structure": "a measured one from the Crystallography Open Database"}, "ground_state": {"method": "r²SCAN", "program": "dft", "energy_above_hull_meV_per_atom": 0, "magnetic_order": "none"}, "notes_on_the_results": {"notes": ["The electrons' response keeps r²SCAN's own gap, which is about 4.8 eV on its k-mesh, though a mesh can miss the band edges. The cell is clamped, as above its acoustic resonances, so the part that a piezoelectric strain adds is left out.", "The product n³r is largest for about the same light and field as r."]}, "run_times": {"this_property": ["r²SCAN DFPT Raman tensors and χ⁽²⁾ with their ground state (16 atoms, 18 k-points, 48-point k-mesh for the density and further k-points of its own for the field's response): 63 s on 16 vCPUs (AMD EPYC).", "r²SCAN DFPT Γ-point phonons, permittivity and Born charges with their ground state (16 atoms, 45 k-points, further k-points of its own for the field's response): 41 s on 16 vCPUs (AMD EPYC).", "Together these used 28 vCPU-minutes."]}}